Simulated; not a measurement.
{"formula": "Yb2Co2SiC", "space_group": "Immm", "property": "Bader charges", "method": {"name": "r²SCAN, with Bader's analysis of the density", "program": "our DFT code", "known_error": "In our tests on over 100 crystals, our DFT code's and VASP's mean charges of an element differed by 0.01 e in the median, and by about 0.3 e at most, in perchlorates, where our DFT code's match a calculation with all the electrons."}, "notes": ["A Bader charge is not an oxidation state: in a salt it's usually smaller, and in an alloy it also counts how the atoms share the space.", "Our own script averages the atoms' charges, and gives any maximum of the density on a bond between two like atoms of a non-metal or metalloid to those atoms.", "Electrons between the atoms, as in an electride, count as an atom's unless the density has a maximum there.", "The values leave out spin–orbit coupling.", "The remaining notes are on the crystal's structure and ground state.", "r²SCAN binds trivalent Yb too weakly, by about 0.6 eV for each Yb atom beyond its usual error, and divalent YbCl₂ by 0.4, in our tests against measurement. It also puts Yb's filled 4f levels too high, which narrows the gap of a compound of divalent Yb or closes it."], "caution": "The crystal's structure or ground state is in some doubt; see the notes after the results.", "values": {"mean_charges_e": {"Yb": 1.46, "Co": -0.56, "Si": -0.36, "C": -1.44}, "mean_basin_volumes_Å3": {"Yb": 16.1, "Co": 16.2, "Si": 19.8, "C": 13.0}}, "structure": {"cell": {"a": 3.82, "b": 5.972, "c": 8.535}, "sites": [["Yb", "4i", 0, 0, 0.31], ["Co", "4g", 0, 0.2061, 0], ["Si", "2b", 0, 0.5, 0.5], ["C", "2d", 0.5, 0, 0.5]], "relaxed_in": "r²SCAN", "starting_structure": "a guess, made by putting other elements into another crystal's structure, and relaxing or resizing it with learned potentials"}, "ground_state": {"method": "r²SCAN", "program": "our DFT code", "energy_above_hull_meV_per_atom": 0, "magnetic_order": "antiferromagnetic", "kind_of_order_is_decided_in_this_method": false}, "notes_on_the_results": {"notes": ["The remaining notes are on the crystal's structure and ground state.", "The magnetic order is undecided, since the lowest states are too close to rank with confidence. DFT often gives a metal weak moments that the real one lacks, so this one's may not be real.", "Spin–orbit coupling takes the ground state's density of states at the Fermi level from 1.28 to 1.74 per eV per atom. So large a change may come from a sharp peak, and is then unreliable."]}, "run_times": {"this_property": ["Our DFT code, r²SCAN single point with Bader charges, with its SCF unconverged (12 atoms, 576 k-points, spin-polarised): 8.2 min on 16 vCPUs (Intel Xeon).", "Our DFT code, r²SCAN single point with Bader charges (12 atoms, 576 k-points, spin-polarised): 11 min on 32 vCPUs (Intel Xeon).", "Together these used 7.9 vCPU-hours."]}}